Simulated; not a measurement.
{"formula": "Rb3Sr(BO3)2", "space_group": "P-3m1", "property": "band gap", "method": {"name": "HSE06, without phonons or spin–orbit coupling", "program": "dft", "known_error": "In our tests HSE06 and r²SCAN disagreed on which magnets are half-metals, as on Co₂MnSi and Co₂FeSi, and we have no test of one spin's gap against measurement."}, "notes": ["HSE06 exaggerates a metal's splitting of the spins, and can make a half-metal of one that really has no such gap, or no moments.", "The calculation keeps the crystal's symmetry, so it could miss a gap that needs orbitals or charges to order, or atoms to pair.", "The remaining notes are on the crystal's structure and ground state.", "r²SCAN can give a metal moments that are too large, or that the real one lacks, and can choose the wrong order."], "caution": "The crystal's structure or ground state is in some doubt; see the notes after the results.", "structure": {"cell": {"a": 5.861, "c": 7.133}, "sites": [["Rb", "1a", 0, 0, 0], ["Rb", "2d", "1/3", "2/3", 0.2679], ["Sr", "1b", 0, 0, 0.5], ["B", "2d", "1/3", "2/3", 0.7121], ["O", "6i", 0.1979, 0.8021, 0.7102]], "relaxed_in": "r²SCAN", "starting_structure": "a calculated one from the Alexandria database"}, "values": {"band_gap_eV": 0.0, "gap_of_one_spin_eV": 5.23, "sizes_of_the_largest_moments_within_atomic_spheres_μB": {"O": 0.12}}, "ground_state": {"method": "r²SCAN", "program": "dft", "energy_above_hull_meV_per_atom": 29, "band_gap_eV": 0.0, "magnetic_order": "ferromagnetic", "kind_of_order_is_decided_in_this_method": false}, "notes_on_the_results": {"notes": ["It is a half-metal in HSE06: the majority spin has a gap of 5.23 eV, with the Fermi level about 1.2 eV above the gap's lower edge.", "In r²SCAN it is a half-metal too.", "The remaining notes are on the crystal's structure and ground state.", "The magnetic order is undecided, since a rougher run with opposed spins, which are slight within the atomic spheres, ended near or below parallel spins and wasn't followed up.", "The ground state's Fermi level lies about 0.2 eV above a gap of about 0.3 eV, with 1 electron between them for every 12 atoms, and about 0.3 eV below a gap of about 3.3 eV, with 1 hole between them for every 12 atoms. The crystal's carriers and moments are those of holes in its anions' p bands. A functional without exact exchange spreads such holes too far, and so can a hybrid on the same symmetric structure. A real crystal would probably trap them, on single anions or in bonds between two, and not be a magnetic metal."]}, "run_times": {"this_property": ["HSE06 single point with band energies (12 atoms, 100 k-points, bands at 5 k-points, spin-polarised): 71 s on 16 vCPUs (Intel Xeon)."]}}